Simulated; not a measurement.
{"material": "amorphous Al₀.₅B₀.₅O₀.₃₃N₀.₇₈ on Si", "family": "amorphous insulators on silicon, germanium and other cubic channels", "design": {"channel": "Si", "host": "Al", "guest": "B", "share": 0.5, "nitrogen": 0.7}, "what": "one cell of amorphous Al₀.₅B₀.₅O₀.₃₃N₀.₇₈", "formula": "Al33B33N52O21", "method": "Quenched from the melt with the learned potential PET-MAD, which also gave the vibrations, and relaxed with its cell in r²SCAN (our DFT code). The gap with vibrations is from one snapshot, so its difference from the gap at rest is noisy. A gap is at Γ. It passes over one filled level for every 20 anions, and up to as many empty ones that are spread over fewer than ten atoms. The optical permittivity is from r²SCAN in VASP.", "check_against_measurements": {"summary": "This method failed its check, against internal photoemission from one group on 12 channels and photoemission from seven groups on silicon. Between channels, a change in the insulator's conduction edge over the channel's valence edge was 0.68 eV off (root mean square), where 0.5 was allowed and predicting no change gives 0.70. A change of insulator was 0.69 eV off for electrons, against 0.64, and 0.87 for holes, against 0.92. Without silica, both were about twice as far off as predicting no change. Against internal photoemission, the conduction edges of insulators other than silica lay 0.5 eV too low on silicon, on average, and 0.5 eV too high on germanium. Barriers for holes were 0.7 eV too high on average, and Al₂O₃'s and HfO₂'s on silicon 0.9 to 2.3 eV too high. Nine of the alloy channels weren't compared, SiGe among them. The channel's gap, which the barrier for electrons subtracts, is unchecked, as are the density, the permittivity and the bonds.", "properties": {}}, "caveats": ["By our own rule, a cell is partly crystallised if its cations' strongest Bragg peak is over half a perfect crystal's. Glassy ones have 0.15 to 0.4 of it, and some lie between.", "The hybrid's gaps of these glasses can miss those of real films by about 2 eV either way. Silica's is 9.9 eV against a measured 8.9 (Afanas'ev and Stesmans, 2000)."], "quench_ps": 14.1, "partly_crystallised": false, "density_g_cm3": 2.546, "optical_permittivity_zz": 3.552, "gap_ev": {"r2scan": 3.362, "hse06": 4.237, "dielectric_dependent_pbe0": 5.246, "dielectric_dependent_pbe0_with_vibrations": 4.927}, "cations": {"Al": {"anions_around": 4.273, "median_bond_angstrom": 1.868}, "B": {"anions_around": 2.939, "median_bond_angstrom": 1.451}}, "largest_force_left_ev_angstrom": 0.019, "structure_from_learned_potential": {"lattice_angstrom": [[11.541, 0.0, 0.0], [0.0, 11.541, 0.0], [0.0, 0.0, 11.541]], "sites_fractional": [["N", 0.7294, 0.0502, 0.824], ["Al", 0.1835, 0.3369, 0.7669], ["Al", 0.7189, 0.0885, 0.1694], ["Al", 0.0969, 0.5853, 0.8604], ["N", 0.2822, 0.0555, 0.711], ["O", 0.0455, 0.3335, 0.6853], ["Al", 0.5651, 0.0975, 0.596], ["Al", 0.7312, 0.3304, 0.2847], ["N", 0.0168, 0.4191, 0.4036], ["B", 0.3527, 0.1271, 0.0509], ["N", 0.017, 0.074, 0.3868], ["N", 0.6835, 0.1891, 0.0488], ["B", 0.2245, 0.2303, 0.9783], ["Al", 0.4849, 0.8207, 0.9263], ["N", 0.1301, 0.6759, 0.3374], ["B", 0.2829, 0.4567, 0.4723], ["N", 0.4737, 0.1585, 0.1008], ["B", 0.1543, 0.1599, 0.1809], ["O", 0.3739, 0.7248, 0.9828], ["Al", 0.6832, 0.8495, 0.1296], ["O", 0.8476, 0.6036, 0.1163], ["N", 0.951, 0.941, 0.948], ["N", 0.3467, 0.9915, 0.057], ["Al", 0.1996, 0.9463, 0.0836], ["N", 0.0714, 0.661, 0.001], ["B", 0.6773, 0.7193, 0.8036], ["N", 0.8664, 0.6177, 0.3361], ["Al", 0.722, 0.424, 0.6333], ["B", 0.0107, 0.9674, 0.4499], ["Al", 0.5758, 0.7138, 0.314], ["B", 0.776, 0.2432, 0.5661], ["B", 0.6775, 0.1348, 0.3995], ["N", 0.4189, 0.1161, 0.5235], ["N", 0.7213, 0.6191, 0.8714], ["N", 0.0608, 0.8924, 0.7608], ["N", 0.1128, 0.2304, 0.2753], ["O", 0.0592, 0.4707, 0.1847], ["N", 0.6492, 0.1942, 0.2916], ["N", 0.4053, 0.0754, 0.301], ["B", 0.9947, 0.6356, 0.6128], ["Al", 0.7675, 0.8807, 0.6424], ["O", 0.112, 0.043, 0.1703], ["O", 0.5683, 0.7792, 0.0458], ["B", 0.3661, 0.4065, 0.3434], ["B", 0.8735, 0.9222, 0.0456], ["B", 0.8119, 0.0912, 0.7329], ["N", 0.6308, 0.9446, 0.5754], ["Al", 0.1156, 0.5173, 0.3181], ["Al", 0.4568, 0.643, 0.0875], ["N", 0.2882, 0.7328, 0.4673], ["O", 0.201, 0.4462, 0.5523], ["B", 0.3381, 0.7972, 0.5604], ["Al", 0.7204, 0.6664, 0.0312], ["N", 0.3197, 0.2835, 0.6939], ["O", 0.0207, 0.4601, 0.9454], ["N", 0.8811, 0.6095, 0.566], ["Al", 0.0801, 0.3507, 0.5337], ["Al", 0.8471, 0.6242, 0.7385], ["Al", 0.4875, 0.2102, 0.2541], ["N", 0.3846, 0.8739, 0.7975], ["Al", 0.9896, 0.5476, 0.0722], ["B", 0.7423, 0.4935, 0.87], ["Al", 0.8184, 0.908, 0.8597], ["O", 0.4387, 0.7001, 0.2323], ["Al", 0.9951, 0.3415, 0.2539], ["O", 0.1532, 0.2104, 0.4916], ["N", 0.1315, 0.8131, 0.1549], ["N", 0.0058, 0.6346, 0.7378], ["Al", 0.4144, 0.4031, 0.6369], ["N", 0.8027, 0.4579, 0.762], ["N", 0.8765, 0.988, 0.704], ["Al", 0.8975, 0.7359, 0.4423], ["O", 0.5105, 0.6109, 0.4133], ["N", 0.4208, 0.3531, 0.2528], ["Al", 0.8035, 0.2947, 0.0263], ["Al", 0.4577, 0.0084, 0.1641], ["O", 0.2066, 0.4821, 0.803], ["B", 0.3066, 0.9394, 0.7166], ["O", 0.259, 0.8582, 0.6302], ["Al", 0.2748, 0.7819, 0.8839], ["N", 0.7997, 0.8453, 0.4949], ["N", 0.8111, 0.3593, 0.5206], ["N", 0.6792, 0.1793, 0.516], ["B", 0.6256, 0.0974, 0.8071], ["N", 0.1419, 0.2859, 0.9112], ["N", 0.3973, 0.4005, 0.4714], ["N", 0.5548, 0.8527, 0.393], ["N", 0.8191, 0.2062, 0.6797], ["Al", 0.9, 0.3158, 0.7651], ["B", 0.1651, 0.7081, 0.4582], ["Al", 0.3654, 0.6443, 0.3576], ["O", 0.9878, 0.8766, 0.3703], ["N", 0.2383, 0.1897, 0.0937], ["O", 0.3351, 0.1864, 0.9309], ["O", 0.6574, 0.442, 0.3497], ["B", 0.8091, 0.644, 0.2311], ["Al", 0.2764, 0.1602, 0.5898], ["N", 0.7774, 0.778, 0.7559], ["N", 0.6036, 0.9627, 0.2008], ["B", 0.4097, 0.0866, 0.4132], ["B", 0.4751, 0.8131, 0.7236], ["B", 0.4406, 0.409, 0.1395], ["B", 0.5693, 0.2344, 0.0604], ["N", 0.4597, 0.812, 0.5951], ["O", 0.3762, 0.537, 0.6979], ["B", 0.6143, 0.9414, 0.3248], ["B", 0.5466, 0.8634, 0.5197], ["B", 0.0936, 0.1683, 0.3843], ["B", 0.0268, 0.3347, 0.9343], ["N", 0.7199, 0.4222, 0.9666], ["N", 0.7018, 0.0123, 0.3809], ["B", 0.1296, 0.749, 0.2495], ["N", 0.1522, 0.8598, 0.9534], ["B", 0.7211, 0.9338, 0.4754], ["N", 0.5316, 0.1365, 0.754], ["B", 0.6168, 0.4498, 0.0296], ["B", 0.0489, 0.9022, 0.8857], ["N", 0.7041, 0.7145, 0.2158], ["Al", 0.3766, 0.159, 0.7866], ["Al", 0.1273, 0.7639, 0.6917], ["B", 0.9931, 0.951, 0.6765], ["N", 0.5626, 0.7663, 0.7971], ["N", 0.7811, 0.8396, 0.0082], ["B", 0.1091, 0.7679, 0.036], ["N", 0.5388, 0.361, 0.0701], ["N", 0.8541, 0.988, 0.1543], ["Al", 0.8778, 0.4947, 0.4463], ["O", 0.5729, 0.4351, 0.6029], ["Al", 0.5497, 0.468, 0.4483], ["N", 0.9215, 0.2756, 0.9187], ["Al", 0.9793, 0.9936, 0.2509], ["N", 0.2763, 0.5002, 0.3516], ["N", 0.8536, 0.321, 0.1877], ["N", 0.2269, 0.6769, 0.783], ["O", 0.3868, 0.5082, 0.1112], ["O", 0.034, 0.9519, 0.5636], ["N", 0.0806, 0.7042, 0.5474], ["O", 0.5947, 0.5663, 0.056], ["B", 0.2793, 0.5668, 0.7557]]}, "structure_after_r2scan": {"lattice_angstrom": [[11.032, 0.149, 0.103], [0.149, 11.673, -0.06], [0.103, -0.06, 11.712]], "sites_fractional": [["N", 0.7196, 0.0391, 0.8433], ["Al", 0.1878, 0.3414, 0.759], ["Al", 0.7231, 0.0902, 0.1713], ["Al", 0.0938, 0.584, 0.8485], ["N", 0.2639, 0.0628, 0.701], ["O", 0.0435, 0.3288, 0.694], ["Al", 0.5673, 0.0951, 0.594], ["Al", 0.7431, 0.3263, 0.2838], ["N", 0.007, 0.4247, 0.388], ["B", 0.3592, 0.1194, 0.0401], ["N", 0.0088, 0.0832, 0.3863], ["N", 0.6864, 0.1941, 0.0582], ["B", 0.2271, 0.2224, 0.9705], ["Al", 0.463, 0.8463, 0.9486], ["N", 0.1522, 0.6795, 0.3299], ["B", 0.2727, 0.4513, 0.4815], ["N", 0.4712, 0.1592, 0.1035], ["B", 0.1591, 0.1485, 0.1793], ["O", 0.3609, 0.7265, 0.981], ["Al", 0.6777, 0.8504, 0.1318], ["O", 0.8501, 0.6071, 0.1149], ["N", 0.9477, 0.9478, 0.9428], ["N", 0.3691, 0.9755, 0.0453], ["Al", 0.2088, 0.9388, 0.0756], ["N", 0.0701, 0.663, 0.9869], ["B", 0.6647, 0.7236, 0.8171], ["N", 0.8904, 0.6444, 0.3236], ["Al", 0.7679, 0.4447, 0.6184], ["B", 0.0121, 0.9814, 0.452], ["Al", 0.5664, 0.7207, 0.3129], ["B", 0.7893, 0.2273, 0.5867], ["B", 0.6881, 0.1335, 0.4069], ["N", 0.4184, 0.1139, 0.518], ["N", 0.7114, 0.6206, 0.8817], ["N", 0.0626, 0.8889, 0.7563], ["N", 0.1178, 0.2246, 0.2689], ["O", 0.0713, 0.475, 0.1753], ["N", 0.656, 0.1948, 0.3006], ["N", 0.3928, 0.0828, 0.2987], ["B", 0.9726, 0.6211, 0.6029], ["Al", 0.7652, 0.8706, 0.6467], ["O", 0.13, 0.0283, 0.1821], ["O", 0.5578, 0.7814, 0.0547], ["B", 0.3714, 0.4078, 0.3547], ["B", 0.8747, 0.9268, 0.0445], ["B", 0.8045, 0.0804, 0.75], ["N", 0.6311, 0.9425, 0.5786], ["Al", 0.1114, 0.5225, 0.3128], ["Al", 0.4414, 0.6483, 0.0906], ["N", 0.288, 0.7213, 0.4798], ["O", 0.1818, 0.4378, 0.5541], ["B", 0.3362, 0.7934, 0.5662], ["Al", 0.7105, 0.6658, 0.039], ["N", 0.3285, 0.2832, 0.6877], ["O", 0.0199, 0.463, 0.9379], ["N", 0.8627, 0.5712, 0.5627], ["Al", 0.032, 0.3514, 0.536], ["Al", 0.8384, 0.6201, 0.7607], ["Al", 0.4858, 0.2107, 0.2559], ["N", 0.3649, 0.885, 0.794], ["Al", 0.997, 0.549, 0.0648], ["B", 0.7359, 0.4924, 0.8748], ["Al", 0.8116, 0.9008, 0.8641], ["O", 0.4237, 0.7066, 0.2357], ["Al", 0.0069, 0.3456, 0.2439], ["O", 0.1438, 0.2163, 0.4861], ["N", 0.1392, 0.8037, 0.1439], ["N", 0.9988, 0.6329, 0.7237], ["Al", 0.4356, 0.3973, 0.6352], ["N", 0.8029, 0.4581, 0.7706], ["N", 0.8678, 0.9781, 0.7104], ["Al", 0.9253, 0.7614, 0.425], ["O", 0.514, 0.6045, 0.3992], ["N", 0.4308, 0.3585, 0.2608], ["Al", 0.8065, 0.2974, 0.0278], ["Al", 0.4572, 0.0122, 0.1694], ["O", 0.2121, 0.4841, 0.7977], ["B", 0.2848, 0.9459, 0.7099], ["O", 0.2481, 0.8628, 0.6211], ["Al", 0.2704, 0.7757, 0.8682], ["N", 0.8103, 0.8434, 0.5007], ["N", 0.8558, 0.3275, 0.5478], ["N", 0.6907, 0.1759, 0.5224], ["B", 0.6175, 0.0874, 0.8086], ["N", 0.1553, 0.2937, 0.9071], ["N", 0.404, 0.4024, 0.4778], ["N", 0.5528, 0.8554, 0.398], ["N", 0.8108, 0.192, 0.7039], ["Al", 0.8959, 0.3082, 0.7712], ["B", 0.1628, 0.7061, 0.4565], ["Al", 0.353, 0.6375, 0.3558], ["O", 0.0043, 0.8872, 0.3694], ["N", 0.2319, 0.169, 0.0791], ["O", 0.3443, 0.1736, 0.925], ["O", 0.7095, 0.4488, 0.3731], ["B", 0.8173, 0.6579, 0.2258], ["Al", 0.2686, 0.1677, 0.5837], ["N", 0.7696, 0.7709, 0.7607], ["N", 0.6068, 0.9671, 0.2107], ["B", 0.4042, 0.0867, 0.41], ["B", 0.467, 0.8243, 0.7328], ["B", 0.4326, 0.414, 0.1471], ["B", 0.5666, 0.2383, 0.0637], ["N", 0.4609, 0.8093, 0.6032], ["O", 0.3907, 0.5311, 0.6929], ["B", 0.6171, 0.9433, 0.3325], ["B", 0.545, 0.8629, 0.5251], ["B", 0.0911, 0.1737, 0.3818], ["B", 0.0326, 0.338, 0.9306], ["N", 0.7157, 0.4229, 0.9703], ["N", 0.7072, 0.0101, 0.3892], ["B", 0.1436, 0.7467, 0.2397], ["N", 0.1517, 0.8598, 0.9486], ["B", 0.7276, 0.933, 0.4825], ["N", 0.5286, 0.1286, 0.7462], ["B", 0.6075, 0.4512, 0.0325], ["B", 0.0477, 0.9041, 0.8803], ["N", 0.7014, 0.718, 0.2158], ["Al", 0.3693, 0.1549, 0.7769], ["Al", 0.1148, 0.7568, 0.6791], ["B", 0.9912, 0.9517, 0.6762], ["N", 0.5496, 0.7823, 0.8161], ["N", 0.7818, 0.8407, 0.0131], ["B", 0.1105, 0.7665, 0.0257], ["N", 0.5266, 0.3636, 0.0683], ["N", 0.862, 0.9915, 0.1542], ["Al", 0.8662, 0.5144, 0.4109], ["O", 0.6023, 0.4391, 0.5948], ["Al", 0.5661, 0.4731, 0.4518], ["N", 0.9281, 0.2747, 0.9218], ["Al", 0.9858, 0.9972, 0.2533], ["N", 0.271, 0.4927, 0.3614], ["N", 0.8612, 0.326, 0.1799], ["N", 0.2282, 0.6749, 0.7634], ["O", 0.3724, 0.5139, 0.1268], ["O", 0.0321, 0.9647, 0.5638], ["N", 0.0542, 0.704, 0.53], ["O", 0.5845, 0.5668, 0.0646], ["B", 0.2865, 0.5643, 0.7451]]}, "run_times": ["r²SCAN and HSE06 on the channel's crystal in our DFT code (8 atoms): 26 s on 16 vCPUs (Intel Xeon).", "melt, quench and vibrations of the glass with PET-MAD, 6 runs (139 atoms): 1,760 to 4,435 s each on 4 vCPUs (AMD EPYC, Intel Xeon).", "r²SCAN relaxation of the glass in our DFT code, 6 runs (139 atoms): 171 to 433 s each on 16 vCPUs (AMD EPYC, Intel Xeon).", "levels of the glass in our DFT code, once with HSE06 and twice with dielectric-dependent PBE0, 6 runs (139 atoms): 123 to 656 s each on 16 vCPUs (AMD EPYC, Intel Xeon).", "melt and quench of the insulator on the channel with PET-MAD, 10 runs (264 atoms): 1,373 to 1,702 s each on 16 vCPUs (AMD EPYC, Intel Xeon).", "r²SCAN relaxation of the stack in our DFT code, 10 runs (264 atoms): 94 to 337 s each on 16 vCPUs (AMD EPYC, Intel Xeon)."]}